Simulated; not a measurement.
{"formula": "Bi12TiO20", "space_group": "I23", "property": "the gap, split-off energies, and Rashba and valley splittings of an insulator", "method": {"name": "a study of the band edges with spin–orbit coupling, starting from the crystal as relaxed in r²SCAN", "program": "dft", "settings": {"functional": "r2SCAN"}, "run_in": "r²SCAN with spin–orbit coupling", "as_run": ["The DFT code calculated the crystal again in r²SCAN with spin–orbit coupling, self-consistently and with no atom moved."], "in_general": "The DFT code finds the band edges self-consistently with spin–orbit coupling, on the ground state's structure. A Rashba or other linear coefficient is half the slope at which the spins' branches part, from where time reversal joins them. In r²SCAN, split-off energies lie typically 5% under the measurements in Carrier and Wei (arXiv:cond-mat/0403409). One giant Rashba splitting matches Sakano's photoemission (arXiv:1205.3005). The gaps are too narrow. The DFT code gives the levels and spins. Our own scripts take their differences and slopes, and take the crystal field out of a split-off energy by Hopfield's model."}, "notes": ["The DFT code calculated the crystal again in r²SCAN with spin–orbit coupling, self-consistently and with no atom moved."], "structure": {"cell": {"a": 10.217}, "sites": [["Bi", "24f", 0.0159, 0.1769, 0.3189], ["Ti", "2a", 0, 0, 0], ["O", "8c", 0.1932, 0.1932, 0.1932], ["O", "8c", 0.3967, 0.3967, 0.3967], ["O", "24f", 0.0125, 0.3667, 0.7478]], "relaxed_in": "r²SCAN", "starting_structure": "a calculated one from the Materials Project"}, "values": {"band_gap_with_spin–orbit_coupling_in_r²SCAN_in_eV": 2.57, "split-off_energy_of_the_valence_edge_in_r²SCAN_in_eV": null, "spin_splitting_at_the_valence_edge_in_r²SCAN_in_meV": 1, "linear_coefficient_of_the_valence_edge's_spin_splitting_in_r²SCAN_in_eV_Å": null, "share_of_Rashba's_pattern_in_the_valence_edge's_spins_in_r²SCAN_in_%": null, "share_of_the_valence_edge's_spins_on_one_axis_in_r²SCAN_in_%": null, "overall_share_of_the_valence_edge's_spins_on_one_axis_in_r²SCAN_in_%": null, "split-off_energy_of_the_conduction_edge_in_r²SCAN_in_eV": null, "spin_splitting_at_the_conduction_edge_in_r²SCAN_in_meV": 142, "linear_coefficient_of_the_conduction_edge's_spin_splitting_in_r²SCAN_in_eV_Å": null, "share_of_Rashba's_pattern_in_the_conduction_edge's_spins_in_r²SCAN_in_%": null, "share_of_the_conduction_edge's_spins_on_one_axis_in_r²SCAN_in_%": null, "overall_share_of_the_conduction_edge's_spins_on_one_axis_in_r²SCAN_in_%": null, "valley_splitting_of_the_valence_edge_in_r²SCAN_in_meV": 0}, "notes_on_the_results": {"notes": ["Band gap with the coupling: 2.57 eV, indirect, from a point near k = (0.02, 0.01, 0.01) to a point near k = (0.73, 0, 0), against 2.86 eV without it. Here k is in the reciprocal axes of the conventional cell.", "Without the coupling, the valence edge at Γ is a threefold level. With it, the second pair of levels there lies under 1 meV lower than the first, and the third 6.4 meV lower. The closest fit to one threefold level has a split-off energy of 6.4 meV. That doesn't count as a value, since without the coupling another level lies only 247 meV beyond it, and may be among those pairs.", "Without the coupling, the conduction edge isn't a threefold level that lies clear of the other bands, so it gets no split-off energy.", "Spins at the valence edge: the band's two branches lie 1.0 meV apart. The edge lies 0.016 Å⁻¹ from Γ, where time reversal makes them meet, and under 1 meV higher than the band there. At Γ the level is fourfold, or nearly, so no one linear coefficient describes it.", "Spins at the conduction edge: the band's two branches lie 142 meV apart. The edge lies 0.167 Å⁻¹ from H, where time reversal makes them meet, and 63 meV lower than the band there. At H the level is fourfold, or nearly, so no one linear coefficient describes it. In the directions that were tried, a step of 0.004 Å⁻¹ parts the two levels nearest the gap as an α of up to 0.26 eV Å would, which doesn't count."]}, "run_times": {"this_calculation": ["r²SCAN+SOC single point with band energies (33 atoms, 3×3×3 k-mesh, with a search for the band edges over many further k-points): 13 min on 16 vCPUs (AMD EPYC)."]}}